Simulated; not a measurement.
{"fragment": "Cu(CH3CH(CH3)NC(CH3)NC(CH3)CH3)", "formula": "CuC8H16N2", "face": "Cu(111)", "about": "Part of a network of reactions for the thermal atomic layer deposition of Cu on itself. The slab was cut from the crystal at rev-vdW-DF2's lattice (a = 3.608 Å), and is 6.2 Å thick, with its lowest 50% of atoms held. In rev-vdW-DF2's tests of this slab with Cl, CO and an adatom, a finer k-mesh than the energies' moved an energy of adsorption by up to 0.02 eV (1.4%), a wider cell (where the site was the same) by 0.03 eV (2.2%), and more held layers by 0.04 eV (3.0%), where the percentages are of those energies' mean size.", "method": "Plane-wave PAW DFT. rev-vdW-DF2 made the structures and vibrations, from starts that learned potentials proposed, and r²SCAN+rVV10, optB88-vdW and RPBE are single points on those structures. optB88-vdW is close kin to rev-vdW-DF2, so their agreement shows little, and RPBE has no dispersion, so it binds large fragments too weakly. A star marks what is adsorbed. Each fragment is alone in its cell on a clean face, where a film that grows is crowded and rough. Energies are electronic, with no zero-point energy unless they say so. The slab is Cu100, with its lowest 50 atoms held, in a cell of 1.41 nm² by 27.5 Å, with a dipole correction. Its k-mesh is 2×2 shifted for structures and 3×3 shifted for energies, which are extrapolated from a Gaussian smearing of 0.2 eV. Each energy had a search for lower electronic states. rev-vdW-DF2's also tested for a magnet, and the other methods have spin only where it found one. Free molecules and solids were relaxed in rev-vdW-DF2 too, in cells and meshes of their own, and each method has one cutoff for them and the slab. Atoms count as bonded within 1.22 times the sum of their covalent radii plus 0.1 Å, and hollows of different stacking aren't told apart. Wavenumbers are with the slab held still, so by the reduced mass the stretch of a bond to one of its atoms is too low, by up to about half where that atom is much the lighter.", "search": "The learned potential PET-MAD relaxed 112 starts, which were made by docking it at random sites. It then tried 96 changes to the lowest. Another learned potential relaxed 144 more starts. DFT relaxed 4 of the proposed structures.", "known_errors": ["Against 9 binding energies of H, O and small molecules on Ru, Rh and Ir, derived from measurements, the mean absolute error was 0.33 eV (29% of the mean size) in rev-vdW-DF2, 0.49 (43%) in r²SCAN+rVV10, 0.33 (29%) in optB88-vdW and 0.29 (25%) in RPBE. In rev-vdW-DF2, all of them were too strong. RPBE's error is mostly that of NH₃ and two alkanes, which it binds too weakly or not at all. In rev-vdW-DF2, 7 differences between them of over 0.2 eV (0.61 on average) were 25% off, and 100% had the right sign. So rev-vdW-DF2 missed our pass mark (0.2 eV and 25%, with differences under 50% off and 85% right in sign). Trends between faces are barely tested. No measured case had a halogen, a precursor or a large ligand, or was on Mo or a compound.", "In all 26 whole reactions that were checked against tabulated enthalpies (of metal halides, carbonyls and RuO₄), all four methods put the way from the gaseous precursor to the film too far uphill, by a mean 1.6 to 1.9 eV a molecule (47% to 57% of the mean size). Their spread doesn't show this error, and how it's shared among the steps is unknown.", "A random 75 early fragments were searched again, about three times as hard and from another seed. In rev-vdW-DF2 that found a state over 0.1 eV lower (3% of a mean formation energy) in 6 of them, by at most 0.8 eV. The larger ones among them had had about 50 to 65 starts on PET-MAD, where later ones have 112."], "formation_energy_eV": {"reaction": "Cu(solid) + 8 CH4(g) + 2 NH3(g) → Cu(CH3CH(CH3)NC(CH3)NC(CH3)CH3)* + 11 H2(g)", "rev-vdW-DF2": 6.78, "r²SCAN+rVV10": 7.65, "optB88-vdW": 6.49, "RPBE": 9.25, "range": "2.76 eV, 37% of their mean size (1.16 eV without RPBE)", "signs": "agree"}, "in_rev-vdW-DF2": {"bonded": "Cu to 3 Cu", "bonds_to_the_slab_Å": {"Cu1–Cu(s)": [2.42, 2.43, 2.43]}, "own_bonds_Å": {"C2–C6": 1.5, "C6–C7": 1.5, "C6–N11": 1.28, "N11–C12": 1.38, "C12–C13": 1.5, "Cu1–N17": 1.94, "C12–N17": 1.3, "N17–C18": 1.48, "C18–C20": 1.53, "C18–C24": 1.53}, "bader_charge_e": 0.33, "bader_charges_e": {"Cu1": 0.26, "C2": -0.01, "C6": 0.7, "C7": 0.02, "N11": -1.19, "C12": 1.01, "C13": 0.01, "N17": -1.11, "C18": 0.33, "C20": 0.02, "C24": 0.02}, "work_function_eV": {"clean": 5.04, "with_it": 3.8}, "d_band_centre_of_the_bonded_atoms_when_clean_eV": -2.45, "largest_move_of_a_slab_atom_Å": 0.04, "wavenumbers_cm-1": "11 31 43 45 63 75 85 94 99 113 120 137 145 163 174 190 209 218 250 283 317 380 405 419 473 484 522 617 643 763 840 878 903 909 911 928 930 1010 1015 1064 1065 1108 1120 1158 1232 1277 1301 1320 1344 1346 1349 1357 1366 1397 1405 1409 1417 1423 1425 1429 1435 1439 1448 1566 1675 2903 2916 2917 2926 2930 2945 2986 2987 2989 2995 2996 3017 3018 3023 3027 3058", "structure_Å": "Cu1 0.00 0.00 1.91; C2 -4.27 -1.57 3.72; H3 -3.63 -1.37 2.85; H4 -5.20 -0.98 3.61; H5 -4.58 -2.63 3.69; C6 -3.61 -1.24 5.03; C7 -4.29 -1.72 6.27; H8 -3.76 -1.38 7.17; H9 -4.33 -2.82 6.27; H10 -5.33 -1.37 6.30; N11 -2.52 -0.58 5.14; C12 -1.83 -0.02 4.08; C13 -2.38 1.27 3.55; H14 -2.71 1.91 4.38; H15 -1.64 1.80 2.94; H16 -3.27 1.08 2.92; N17 -0.70 -0.51 3.64; C18 -0.17 -1.74 4.28; H19 -0.49 -1.71 5.34; C20 -0.73 -3.00 3.63; H21 -0.31 -3.89 4.11; H22 -0.46 -3.03 2.56; H23 -1.83 -3.05 3.69; C24 1.35 -1.70 4.21; H25 1.69 -1.74 3.16; H26 1.76 -0.79 4.67; H27 1.78 -2.57 4.72; Cu(s) 0.06 -1.47 -0.02; Cu(s) -1.23 0.77 -0.03; Cu(s) 1.34 0.76 0.02"}, "run_times": ["a search for a fragment's poses with the learned potential PET-MAD (127 atoms): 1,214 s on 16 vCPUs (AMD EPYC).", "relaxations with a learned potential, and not DFT (127 atoms): 42 s on one shared H100.", "rev-vdW-DF2 relaxation of a slab, 5 runs (100 to 127 atoms): 52 to 2,058 s each on 16 vCPUs (AMD EPYC, Intel Xeon).", "rev-vdW-DF2 single point on a slab, with a search for lower electronic states, 3 runs (100 to 127 atoms): 37 to 1,438 s each on 16 vCPUs (AMD EPYC, Intel Xeon).", "r²SCAN+rVV10 single point on a slab, with a search for lower electronic states, 2 runs (100 to 127 atoms): 196 to 766 s each on 16 vCPUs (AMD EPYC, Intel Xeon).", "optB88-vdW single point on a slab, with a search for lower electronic states, 2 runs (100 to 127 atoms): 139 to 261 s each on 16 vCPUs (Intel Xeon).", "RPBE single point on a slab, with a search for lower electronic states, 2 runs (100 to 127 atoms): 89 to 148 s each on 16 vCPUs (Intel Xeon).", "rev-vdW-DF2 force constants of an adsorbate by finite differences in the DFT code, 5 runs (127 atoms): 905 to 2,905 s each on 16 vCPUs (AMD EPYC, Intel Xeon)."]}